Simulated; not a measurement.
{"formula": "TiNbGa2", "space_group": "Amm2", "property": "optical response and colour of a metal", "method": {"name": "r²SCAN", "program": "dft", "known_error": "In our tests on 21 metals, its reflectance near 633 nm missed the measured one by 4 percentage points in the median, but by 19 to 28 in copper, TiN and AuAl₂, and in an earlier test by 38 in VN."}, "notes": ["The spectrum is that of independent particles, without local fields or spin–orbit coupling. The free electrons' damping isn't calculated, but taken as 0.1 eV. The transitions between bands are smeared by 0.1 eV, and their lifetimes, which would smooth peaks and dips, are left out.", "A reflectance is a flat surface's at normal incidence, and the colour is that of its mirror reflection in daylight. They and ε are means over polarisations. The film is free-standing and has that mean ε, and the sunlight is AM1.5G. The sphere is far smaller than the wavelength, and a value for a range is a mean over photon energy.", "The lowest plasmon is taken as the first energy at which ε₁ rises through zero with an ε₂ under 2, or under 5 if that zero is sharp. The strongest peak of energy loss can lie far higher. Over 8 eV ε₁ often grazes zero, so the plasmon can be many eV wide, and another zero could have counted. Its energy hasn't been tested against measurement."], "values": {"unscreened_plasma_energy_of_free_electrons_eV": 3.86, "least_unscreened_plasma_energy_over_polarisations_eV": 3.66, "polarisation_of_plasmon_and_onset": "along a", "lowest_plasmon_eV": 17.35, "interband_onset_eV": null, "reflectance_percent": {"450 nm": 46, "550 nm": 48, "633 nm": 51, "650 nm": 51}, "permittivity_at_633_nm": {"ε1": 2.8, "ε2": 19}, "interband_ε2": {"0.5 eV": 30, "0.75 eV": 29, "1 eV": 26, "1.25 eV": 27, "1.5 eV": 23, "2 eV": 19, "3 eV": 14, "5 eV": 8.6}, "colour_CIELAB": {"L*": 75, "a*": 2, "b*": 2, "C*": 3}, "sunlight_absorbed_by_an_opaque_piece_percent": 47, "daylight_through_a_10_nm_film_percent": 26, "width_of_hyperbolic_range_eV": 0.0, "absorption_of_a_small_sphere_in_water_um2_per_um3": {"400 to 700 nm": 14, "700 to 1350 nm": 5.3}, "mean_interband_ε2_from_800_to_2500_nm": 27}, "structure": {"cell": {"a": 3.746, "b": 3.54, "c": 9.855}, "sites": [["Ti", "2a", 0, 0, 0], ["Nb", "2b", 0.5, 0, 0.3048], ["Ga", "2a", 0, 0, 0.7343], ["Ga", "2b", 0.5, 0, 0.5724]], "relaxed_in": "r²SCAN", "starting_structure": "a calculated one from the Alexandria database"}, "ground_state": {"method": "r²SCAN", "program": "dft", "energy_above_hull_meV_per_atom": 37, "magnetic_order": "none"}, "notes_on_the_results": {"notes": ["The free electrons' plasma energy is 3.86 eV (4.2 along a, 3.7 along b and 3.7 along c). The plasmon is given for light polarised along a, where the crystal conducts best. That polarisation's ε₁ first rises through zero at 0.77 eV, but with an ε₂ of 21 that is too damped to count as a plasmon. The lowest zero that is sharp, or has little loss, is the plasmon at 17.35 eV.", "Up to 8 eV, the mean ε₂ of the transitions between bands has a local peak of 14 at 6.5 eV. For light polarised along a, the ε₂ of the transitions between bands is already over 1 at 0.3 eV, the lowest energy that is looked at, so no onset is given. A clear window, in which it stays under 1 just above the plasmon, is looked for only where the plasmon lies under 5 eV.", "The absorption of a small sphere of it in water has no strong, clear peak between 0.5 and 5 eV, but rises to 46 μm² per μm³ by 5 eV. The sphere's plasmon needs ε₁ near −3.5 and a small ε₂.", "From 3.67 eV to 5.23 eV, ε₁ is negative for one polarisation and positive for another, and that is the widest of several such stretches. But to count as hyperbolic it has to be larger in size than ε₂ in both, and no such range is 0.05 eV wide. Within that stretch it comes nearest at 4.40 eV, where ε is −2.2 + 10i along a, 2.9 + 6.6i along b and 0.29 + 9.2i along c."]}, "run_times": {"this_property": ["r²SCAN single point with independent-particle optics (4 atoms, 864 k-points, 432-point k-mesh for the optics, 57 bands, k·p interpolation between the k-points): 46 s on 4 vCPUs (Intel Xeon)."]}}